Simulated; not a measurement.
{"formula": "Hf3Ti3Sn", "space_group": "P6_3/m", "property": "Bader charges", "method": {"name": "r²SCAN, with Bader's analysis of the density", "program": "our DFT code", "known_error": "In our tests on over 100 crystals, our DFT code's and VASP's mean charges of an element differed by 0.01 e in the median, and by about 0.3 e at most, in perchlorates, where our DFT code's match a calculation with all the electrons."}, "notes": ["A Bader charge is not an oxidation state: in a salt it's usually smaller, and in an alloy it also counts how the atoms share the space.", "Our own script averages the atoms' charges, and gives any maximum of the density on a bond between two like atoms of a non-metal or metalloid to those atoms.", "Electrons between the atoms, as in an electride, count as an atom's unless the density has a maximum there.", "The values leave out spin–orbit coupling."], "caution": "The crystal's structure or ground state is in some doubt; see the notes after the results.", "structure": {"cell": {"a": 8.237, "c": 4.755}, "sites": [["Hf", "6h", 0.0873, 0.2586, 0.25], ["Ti", "6h", 0.5074, 0.4127, 0.25], ["Sn", "2c", "1/3", "2/3", 0.25]], "relaxed_in": "r²SCAN", "starting_structure": "a calculated one from the Alexandria database"}, "values": {"mean_charges_e": {"Hf": -0.07, "Ti": 0.6, "Sn": -1.59}, "mean_basin_volumes_Å3": {"Hf": 22.7, "Ti": 14.8, "Sn": 27.2}}, "ground_state": {"method": "r²SCAN", "program": "our DFT code", "energy_above_hull_meV_per_atom": 75, "magnetic_order": "ferrimagnetic", "kind_of_order_is_decided_in_this_method": false}, "notes_on_the_results": {"notes": ["The remaining notes are on the crystal's structure and ground state.", "The magnetic order is undecided, since the lowest states are too close to rank with confidence. Only some starts reach its moments, and DFT often gives such a metal moments that the real one lacks, so this one's may not be real."]}, "run_times": {"this_property": ["Our DFT code, r²SCAN single point with Bader charges (14 atoms, 324 k-points, spin-polarised): 2.6 min on 16 vCPUs (Intel Xeon)."]}}